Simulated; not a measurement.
{"formula": "Ca2RhIrN2", "space_group": "Pmmm", "property": "plasma frequency and Fermi velocity", "method": {"name": "r²SCAN", "program": "The DFT code and BoltzTraP2 26.3.1", "known_error": "In our tests on 28 metals, its plasma frequencies missed the measured ones by 13% in the median and were mostly too high, most of all in the magnets Fe and FeSn, at 1.7 and 2.6 times the measured."}, "notes": ["BoltzTraP2 interpolated the bands from 900 irreducible k-points. The sums over the Fermi surface are at 300 K, without spin–orbit coupling. The plasma frequency is Drude's, unscreened. All electrons are taken to have one mean free path λ, which isn't calculated. Correlations that make electrons heavier are left out."], "structure": {"cell": {"a": 3.712, "b": 3.746, "c": 7.029}, "sites": [["Ca", "2q", 0, 0, 0.248], ["Rh", "1f", 0.5, 0.5, 0], ["Ir", "1h", 0.5, 0.5, 0.5], ["N", "1b", 0.5, 0, 0], ["N", "1g", 0, 0.5, 0.5]], "relaxed_in": "r²SCAN", "starting_structure": "a calculated one from the Open Quantum Materials Database"}, "values": {"plasma_frequency_eV": 5.58, "rms_fermi_velocity_1e5_m_per_s": 7.01, "resistivity_times_mean_free_path_1e-16_ohm_m2": 11.8, "lowest_plasma_frequency_eV": 2.93, "highest_plasma_frequency_eV": 6.76, "resistivity_times_mean_free_path_along_best_axis_1e-16_ohm_m2": 8.82, "resistivity_times_mean_free_path_along_worst_axis_1e-16_ohm_m2": 34.1}, "ground_state": {"method": "r²SCAN", "program": "dft", "energy_above_hull_meV_per_atom": 0, "magnetic_order": "none"}, "notes_on_the_results": {"notes": ["The plasma frequency is 6.76 eV along a, 6.25 along b and 2.93 along c, with a root mean square of 5.58. On their own k-mesh, these sums have 0.39 states per eV and atom at the Fermi level.", "The resistivity times λ is 8.82 × 10⁻¹⁶ Ω m² along b, 8.89 along a and 34.1 along c, with a harmonic mean of 11.8."]}, "run_times": {"this_property": ["r²SCAN single point with band energies, 3 runs (6 atoms, 448 k-points): from 16 s to 21 s (both of those: bands at 320 k-points) on 4 vCPUs (AMD EPYC), summing to 54 s.", "r²SCAN single point with band energies, 2 runs (6 atoms, 448 k-points): 9 s (bands at 343 k-points) and 14 s (bands at 900 k-points) on 16 vCPUs (AMD EPYC).", "BoltzTraP2, band interpolation and Boltzmann transport, 3 runs (6 atoms, 5 bands): from 15 s (150 irreducible k-points) to 17 s (900 irreducible k-points) on 4 vCPUs (AMD EPYC), summing to 48 s.", "Together these used 13 vCPU-minutes."]}}